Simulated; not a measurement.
{"formula": "CaGa4O7", "space_group": "C2/c", "property": "point defect", "of": {"defect": "O vacancy", "site": ["O", "4e", 0, 0.464, 0.25]}, "method": {"name": "r²SCAN supercell at one k-point, searched from several starting structures in PBEsol, corrected for its size, and set against HSE06's band edges", "program": "VASP 6.6.1, with our DFT code for the band edges and the permittivity, and pydefect 0.10.1 for the correction", "known_error": "Seven anion vacancies' levels were 0.6 eV from measured ones on average; formation energies were 0.5 eV off for Schottky and Frenkel pairs, nearly all in halides, and a like calculation of neutral oxygen vacancies was 0.8 eV off."}, "notes": ["The remaining notes are on the crystal's structure and ground state.", "The gap in r²SCAN is typically 20 to 30% too narrow, by our tests."], "caution": "Some of these results are doubtful; see the notes after them.", "values": {"host_band_gap_eV": 4.48, "stable_charges": [2, 0], "further_charges_may_be_stable": true, "transition_levels": [{"charges": "+2/0", "above_valence_band_eV": 2.6, "below_conduction_band_eV": 1.88}], "formation_energy_with_fermi_level_at_valence_band_top_eV": {"+2": -4.35, "+1": -0.95, "0": 0.85}, "formation_energy_with_fermi_level_in_mid_gap_eV": 0.13, "growth_for_these_energies": {"favours_the_defect": "most", "chemical_potentials_from_elements_at_0_K_eV": {"O": -3.38}, "in_equilibrium_with": ["solid CaGa₂O₄ from the Materials Project", "solid GaO from our own calculations"]}, "opposite_growth": {"chemical_potentials_from_elements_at_0_K_eV": {"O": -1.1}, "in_equilibrium_with": ["O₂ gas at 1000 K and 1 bar"], "adds_to_formation_energy_eV": 2.28}}, "structure": {"cell": {"a": 13.113, "b": 9.119, "c": 5.617, "beta": 104.78}, "sites": [["Ca", "4e", 0, 0.2066, 0.25], ["Ga", "8f", 0.121, 0.4365, 0.7447], ["Ga", "8f", 0.16, 0.0852, 0.8134], ["O", "4e", 0, 0.464, 0.25], ["O", "8f", 0.1136, 0.25, 0.6355], ["O", "8f", 0.1141, 0.0659, 0.0935], ["O", "8f", 0.1929, 0.4384, 0.0801]], "relaxed_in": "r²SCAN", "starting_structure": "a measured one from the Crystallography Open Database"}, "ground_state": {"method": "r²SCAN", "program": "our DFT code", "energy_above_hull_meV_per_atom": 0, "magnetic_order": "none"}, "notes_on_the_results": {"notes": ["Charges from +2 to 0 were calculated, in a supercell of 96 atoms whose images lie 10.7 Å apart. There, at one mean-value k-point, away from Γ, VASP relaxed ten defect structures with PBEsol, and then, with r²SCAN, the best at each charge that the defect held. A relaxation stops, often at its first step in the second functional, once it is predicted to gain under 4 meV more in the first or 8 meV in the second, and that gain is counted. One that runs out of steps may have up to 50 meV left. The size correction (after Kumagai and Oba) uses a static permittivity of 7.0 to 15.1 by axis. Of the four sites that O has, only three were calculated.", "Aligned by the mean electrostatic potential, HSE06's valence-band top lies 0.79 eV below r²SCAN's, and its conduction-band bottom 0.38 eV above r²SCAN's, whose gap is 3.30 eV with the supercell's settings. Unless it is said below, a deep level stays put while those edges move, so its depth changes by that edge's shift.", "The level (+2/0) takes more than one electron at once (negative U), and there the charge +1 lies 0.80 eV higher.", "At a charge of +2, one Ga atom nearby moves 1.0 Å away from the site, and then has 4 O at 1.77 to 1.99 Å, while one other Ga atom moves 1.0 Å away from the site. At a charge of 0, its 2 nearest Ga (at first 1.83 Å away) move about 0.25 Å inwards.", "It didn't settle on every site, so a lower one may have been missed. No run was made at a negative charge, since the search stops where PBEsol shows no level of the defect's own for more electrons, so such a state isn't ruled out.", "O₂ is taken as no richer than at 1000 K and 1 bar, and all else is at 0 K. With the Fermi level less than 2.17 eV above the valence-band top its energy is below zero, so it would form until it had pushed the Fermi level back.", "Only the nearest neighbours are listed, so longer bonds may be left out. HSE06 often makes so wide a gap too narrow, by a few tenths of an eV or, in the widest, by over 2 eV, so levels may lie further from one edge or both than is given, and one just inside the true gap may be missed. The edges' error also passes into the formation energies of charged states, and of those with a shallow or localised carrier."]}, "run_times": {"this_property": ["Our DFT code, r²SCAN single point (24 atoms, 32 k-points): 11 s on 4 vCPUs (Intel Xeon 6975P-C).", "Our DFT code, HSE06 single point with band energies (24 atoms, 24 k-points, bands at 1 k-point): 82 s on 16 vCPUs (AMD EPYC).", "Our DFT code, r²SCAN single point with band energies (24 atoms, 60 k-points, bands at 4 k-points): 18 s on 4 vCPUs (Intel Xeon 6975P-C).", "Our DFT code, r²SCAN DFPT Γ-point phonons, permittivity and Born charges with their ground state (24 atoms, 32 k-points, further k-points of its own for the field's response): 77 s on 16 vCPUs (AMD EPYC).", "pydefect, finite-size charge corrections, 8 runs: 2 to 3 s each on 4 vCPUs, summing to 19 s.", "Its runs, timed or not, include those on the perfect crystal, and any on an element, but not those behind its hull of competing phases."]}}